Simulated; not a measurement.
{"formula": "C14H13NO7", "space_group": "P2_1", "property": "relaxed structure and formation energy", "method": {"name": "r²SCAN+rVV10", "program": "dft", "known_error": "On molecular and organic crystals with hydrogen in our tests, none with a Hubbard U, it put 14 formation energies 0.1 eV per atom below their measured enthalpies, and made volumes 5% too small, on average. Its competing phases and elements may have used any of our builds. Put on one zero, their energies agreed within 0.13 meV per atom in nine of ten, but about one magnetic run in fifty ended in another state."}, "notes": ["The hull is built from a list of measured and predicted phases of these elements, in the same method. Most of those were relaxed by a learned potential and then loosely by DFT, which in a few left the potential's cell as it was.", "The formation energy leaves out zero-point energy, which matters with so much hydrogen.", "The cohesive energy is relative to free atoms, and not to free molecules.", "An organic compound can lie far above the hull and still keep, since its bonds change only over high barriers.", "The groups are judged by their atoms' distances, and leave out bonds to metals.", "A label such as C1 counts that element's sites, in the structure's order.", "The formation energy is relative to graphite, H₂ molecules, O₂ molecules and N₂ molecules.", "Our list of phases has no other structure of this formula, so none was compared.", "In a crystal of molecules, the gap in r²SCAN+rVV10 was typically 35 to 45% narrower than by G₀W₀ in our tests."], "structure": {"cell": {"a": 9.062, "b": 6.905, "c": 10.658, "beta": 101.83}, "sites": [["C", "2a", -0.0098, 0, 0.0795], ["C", "2a", 0.1151, 0.2798, 0.5867], ["C", "2a", 0.1325, 0.008, 0.7236], ["C", "2a", 0.1833, 0.7402, 0.8882], ["C", "2a", 0.2444, 0.8537, 0.7878], ["C", "2a", 0.265, 0.0324, 0.3485], ["C", "2a", 0.2997, 0.1916, 0.2816], ["C", "2a", 0.36, 0.8729, 0.3604], ["C", "2a", 0.3974, 0.1223, 0.9118], ["C", "2a", 0.3964, 0.9401, 0.8422], ["C", "2a", 0.4319, 0.1951, 0.2317], ["C", "2a", 0.4675, 0.3715, 0.1703], ["C", "2a", 0.4861, 0.8664, 0.3057], ["C", "2a", 0.4781, 0.5279, 0.7585], ["H", "2a", 0.0155, 0.226, 0.5211], ["H", "2a", 0.0717, 0.0866, 0.0418], ["H", "2a", 0.0459, 0.8808, 0.1368], ["H", "2a", 0.0973, 0.4466, 0.9981], ["H", "2a", 0.0813, 0.3753, 0.6574], ["H", "2a", 0.1657, 0.0296, 0.3899], ["H", "2a", 0.1902, 0.3554, 0.5357], ["H", "2a", 0.2254, 0.3162, 0.2695], ["H", "2a", 0.2532, 0.7549, 0.7095], ["H", "2a", 0.3711, 0.4633, 0.1316], ["H", "2a", 0.3813, 0.5206, 0.8033], ["H", "2a", 0.4439, 0.2383, 0.683], ["H", "2a", 0.5106, 0.1816, 0.952], ["O", "2a", 0.0013, 0.0202, 0.7297], ["O", "2a", 0.0767, 0.6168, 0.8337], ["O", "2a", 0.2016, 0.1206, 0.6513], ["O", "2a", 0.2301, 0.7558, 1.0025], ["O", "2a", 0.2372, 0.7265, 0.5038], ["O", "2a", 0.2833, 0.2074, 0.9246], ["O", "2a", 0.397, 0.5552, 0.4256], ["N", "2a", 0.3292, 0.7066, 0.4346]], "relaxed_in": "r²SCAN+rVV10", "before_relaxation": {"source": "a measured one from the Crystallography Open Database", "space_group": "P2_1", "cell": {"a": 8.922, "b": 6.966, "c": 11.558, "beta": 99.22}, "sites": [["C", "2a", 0.0007, 0, 0.091], ["C", "2a", 0.1228, 0.2773, 0.6139], ["C", "2a", 0.1396, 0.0042, 0.7358], ["C", "2a", 0.1818, 0.7332, 0.8818], ["C", "2a", 0.2499, 0.849, 0.791], ["C", "2a", 0.2673, 0.0479, 0.3639], ["C", "2a", 0.3007, 0.2002, 0.296], ["C", "2a", 0.3553, 0.8854, 0.3689], ["C", "2a", 0.4029, 0.1059, 0.9146], ["C", "2a", 0.4028, 0.9305, 0.8434], ["C", "2a", 0.4254, 0.1918, 0.2362], ["C", "2a", 0.4601, 0.3614, 0.1706], ["C", "2a", 0.4741, 0.8671, 0.3059], ["C", "2a", 0.4916, 0.5215, 0.7602], ["H", "2a", 0.0398, 0.2253, 0.5581], ["H", "2a", 0.0564, 0.0822, 0.0451], ["H", "2a", 0.0705, 0.9114, 0.1366], ["H", "2a", 0.0753, 0.4282, 0.961], ["H", "2a", 0.0822, 0.3545, 0.6715], ["H", "2a", 0.1856, 0.0553, 0.406], ["H", "2a", 0.1866, 0.3566, 0.5729], ["H", "2a", 0.2393, 0.3105, 0.2898], ["H", "2a", 0.2666, 0.7595, 0.7277], ["H", "2a", 0.3758, 0.4313, 0.1335], ["H", "2a", 0.4112, 0.5117, 0.8034], ["H", "2a", 0.47, 0.2524, 0.692], ["H", "2a", 0.4971, 0.1555, 0.9501], ["O", "2a", 0.0077, 0.0142, 0.7432], ["O", "2a", 0.0732, 0.617, 0.8305], ["O", "2a", 0.2117, 0.1217, 0.6722], ["O", "2a", 0.2253, 0.7422, 0.9852], ["O", "2a", 0.2323, 0.7496, 0.5105], ["O", "2a", 0.2894, 0.1899, 0.9302], ["O", "2a", 0.3935, 0.5742, 0.4376], ["N", "2a", 0.3254, 0.7244, 0.4443]]}}, "values": {"formation_energy_eV_per_atom": -0.294, "energy_above_hull_meV_per_atom": 348, "cohesive_energy_eV_per_atom": 4.95, "band_gap_eV": 2.51, "gap_is_direct": false, "least_direct_gap_eV": 2.57, "density_g_per_cm3": 1.56, "volume_Å3_per_atom": 9.32, "magnetic_order": "none", "covalent_groups_of_non_metals_per_formula_unit": {"C14H13NO7": 1}, "dimensions_of_bonding": 0, "is_polar": true, "nearest_neighbours_Å": {"C–H": 1.08, "C–O": 1.21, "O–N": 1.23, "C–C": 1.35}, "neighbours": {"C1 and C2": "3 H at 1.09 Å and 1 O at 1.44 to 1.45 Å", "C3 and C4": "2 O at 1.21 to 1.34 Å (125° apart) and 1 C at 1.52 to 1.53 Å", "C5": "1 H at 1.09 Å and 3 C (1 at 1.50, 1 at 1.52 and 1 at 1.53 Å)", "C6, C7, C12, C13 and C14": "1 H at 1.08 to 1.09 Å and 2 C at 1.35 to 1.45 Å (C–C–C 118 to 129°)", "C8": "2 C at 1.39 Å and 1 N at 1.45 Å", "C9": "1 H at 1.11 Å, 1 O at 1.22 Å and 1 C at 1.46 Å (O–C–C 124°)", "C10 and C11": "3 C at 1.35 to 1.50 Å", "H1, H2, H3, H4, H5, H6, H7, H8, H9, H10, H11, H12 and H13": "1 C at 1.08 to 1.11 Å", "O1, O4 and O6": "1 C at 1.21 to 1.22 Å", "O2 and O3": "2 C at 1.33 to 1.45 Å (116 to 117° apart)", "O5 and O7": "1 N at 1.23 Å", "N": "2 O at 1.23 Å (124° apart) and 1 C at 1.45 Å"}, "lowest_mixture_of_other_formulas": [{"formula": "C", "share_of_atoms": 0.371}, {"formula": "H2O", "space_group": "R-3", "share_of_atoms": 0.343, "formation_energy_eV_per_atom": -1.067, "structure_is_from": "the Materials Project"}, {"formula": "NH4HCO3", "space_group": "Pccn", "share_of_atoms": 0.286, "formation_energy_eV_per_atom": -0.965, "structure_is_from": "the Materials Project"}], "energy_above_that_mixture_meV_per_atom": 348}, "measured": ["Measured at 228 K: a = 8.922 Å, b = 6.966 Å, c = 11.558 Å and β = 99.22° (Journal of the American Chemical Society, 2007; COD 4109867). The relaxed volume is 7.9% smaller. In the measured cell, the relaxed fractional coordinates put the farthest atom 0.46 Å from its measured place."], "notes_on_the_results": {"notes": ["DFT reaches this structure both by itself and after a learned potential has taken the relaxation's first steps. No distortion of lower symmetry was looked for, except any that an order of spins or orbitals brings, so the crystal may be unstable against one.", "Its volume ends 8% smaller and its cell's c ends 8% shorter than in the measured structure from which it began. The calculation leaves out thermal and zero-point expansion.", "The strongest bonds, judged by their lengths, form separate C₁₄H₁₃O₇N groups, and the shortest contact between those is H–O at 2.18 Å. Between atoms other than H it is C–O at 2.98 Å.", "No moments survive from a start with parallel spins.", "The band gap is indirect, from the zone-boundary point k = (0.5, 0, 0) to the zone-boundary point k = (0.5, 0.5, 0). The least direct gap lies at Γ. Here k is in the reciprocal axes of the conventional cell."]}, "run_times": {"relaxation_and_ground_state": ["The learned potential PET-MAD, first guess at the structure, which DFT may not use (70 atoms): 53 s on 4 vCPUs (AMD EPYC).", "r²SCAN+rVV10 single point, 2 runs (70 atoms, 18 k-points, spin-polarised): 16 to 49 s each on 16 vCPUs (AMD EPYC).", "r²SCAN+rVV10 relaxation, 5 runs (70 atoms): from 15 s (12 k-points, 2 steps) to 93 s (18 k-points, 14 steps) on 16 vCPUs (Intel Xeon), summing to 3.8 min.", "r²SCAN+rVV10 single point with band energies, 2 runs (70 atoms, 18 k-points): 31 s (bands at 45 k-points) and 50 s (bands at 42 k-points) on 16 vCPUs (Intel Xeon).", "Together these used 1.7 vCPU-hours."]}}